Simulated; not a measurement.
{"what": "The passage of one C atom through monolayer h-BN with a Stone–Wales defect.", "series": ["Non-metal atoms through monolayer h-BN with a Stone–Wales defect (the atom changes)", "C atoms through openings in monolayer h-BN (the opening changes)", "C atoms through sheets with a Stone–Wales defect (the sheet changes)"], "method": "Plane-wave PAW DFT in VASP 6.6.1, with Gaussian smearing of 0.01 eV, and a correction of the energy for the cell's dipole. Structures, and every value that names no other method, are from r²SCAN+rVV10 on Γ alone, at its own lattice constant. Structures, paths and vibrations are on quicker settings (450 eV, coarser grids and softer datasets), and the values under energies are single points at 500 eV. At each minimum and top the next lower total moment was tried too. So was the next higher, if the free guest and the empty sheet have that much, if moments were opposed, or if the gap for turning a spin was under 1.2 eV. Where a low-lying state had two or more unpaired electrons on separate atoms, one start with those opposed was tried as well. The periodic cell is neutral, with one guest, and the sheet free-standing, with no substrate or field. Spin is collinear, with no spin–orbit coupling. Energies are static, with no zero-point or thermal terms, except where they say so.", "search": "The learned potential PET-MAD-S 1.6 proposed the structures: it dropped the atom on up to ten spots of each face (or of one, where they're alike) and put it at 16 random places in the sheet, all within 2.5 Å of the defect's middle. The minima and tops given here were then relaxed in r²SCAN+rVV10, with every atom free and the cell fixed, by our own optimiser. A hop's images were roughly relaxed across it, each with a spring to its proposed place, and its saddle was then converged with no spring. A saddle's order was tested only in the guest's own vibrations. The atom was also dropped into the widest channel in r²SCAN+rVV10 itself, and straight over the potential's best landing if that lay within the sheet and no other drop had reached it. The path is the lowest over all those hops, which may be joined through copies by symmetry. Hops that looked far lower than the highest weren't climbed. No path was tried on which the atom stays behind in place of one of the sheet's, or carries one away, so a lower route may exist.", "lab_check": "This kind missed its only measured barrier: r²SCAN+rVV10 gives 4.2 eV for H through flat graphene, four times the 1.0 eV that one lab infers for it (Sun et al., arXiv:1912.09220), perhaps of another process. H's binding to graphene is within 3% of a value inferred from its lifetime on graphite, and Si's bond in graphene's vacancy within 4% of its imaged length. Six of seven observed sites or moments are right. The exception is H on h-BN, which is seen on B in a thin film, and here rests unbonded. Nothing is checked for the chalcogenides, or for a barrier at a defect.", "known_errors": "The search can miss a lower path or minimum. Two random cases that were searched again, harder and from another seed, gave the same within 1 meV, which is too few to say how often. The cell's size is still untested for atoms. The other functionals are at the main one's lattice constant, so part of their spread is strain. In graphene and h-BN, RPBE gains about 0.8 eV for each Å by which the sheet's bonds lengthen in all, which can be most of a low barrier, and rev-vdW-DF2 a third of that. ", "definitions": "A minimum counts if the guest has pulled none of the sheet's atoms from its place and lies within 3.3 Å of the defect's axis, or else only where no other was found. A landing is the lowest such one that an atom dropped from that side relaxed into, which can lie within the sheet, or any lower one on the paths at over 0.5 Å from the middle on that side, if the way from there has the same top. A barrier is the path's top over that landing, so it leaves out the energy to get away again afterwards. The binding energy is the free atom's and the empty sheet's, less that of the deepest minimum that counts, which needn't lie on the path. A height is over the sheet's middle plane, as that lies about the atom. ", "empty_sheet": {"cell": "B36N36", "lattice_constant_A": 2.498, "faces_are_alike": false, "widest_straight_channel_radius_to_the_nuclei_A": 1.51, "buckling_A": 1.7, "cell_moment_muB": 0, "gap_between_the_cells_levels_at_Γ_eV": {"r²SCAN+rVV10": 3.95, "HSE06+D3(BJ)": 4.72}, "about": "It was relaxed from the lowest form that an earlier search, in our DFT code, had found from starts near the plain cut. One whose atoms have hopped to other sites could be lower.", "largest_move_as_the_opening_relaxed_A": 0.92}, "free_atom_moment_muB": {"r²SCAN+rVV10": 2.0, "HSE06+D3(BJ)": 2.0, "rev-vdW-DF2": 2.0, "RPBE+D3(0)": 2.0}, "outcome": "In the atom's deepest minimum the rotated bond has turned back, so the defect is gone, which gains the sheet alone 7.1 eV in r²SCAN+rVV10. The lowest path that was found goes by way of that healed sheet, so its top is no barrier for passing through the defect, and neither that nor a binding energy is given.", "landing_from_above": {"height_A": 0.05, "nearest_neighbours_A": {"N": [1.37], "B": [1.5, 1.53]}, "moment_in_the_guest's_paw_sphere_muB": 0.13, "guest_bader_charge_e": -1.02, "largest_move_of_a_sheet_atom_A": 1.7, "sheet_bonds_opened": ["B–B from 1.69 to 2.99 Å", "B–N from 1.49 to 2.41 Å"], "cell_moment_muB": 0, "largest_opposed_moments_in_the_atoms'_spheres_muB": {"r²SCAN+rVV10": [0.32, -0.18], "HSE06+D3(BJ)": [0.32, -0.18], "RPBE+D3(0)": [0.22, -0.11]}, "gap_between_the_cells_levels_at_Γ_eV": {"r²SCAN+rVV10": 1.28, "HSE06+D3(BJ)": 2.01}}, "landing_from_below": {"height_A": -1.22, "nearest_neighbours_A": {"N": [1.36], "B": [1.48]}, "moment_in_the_guest's_paw_sphere_muB": 0.77, "guest_bader_charge_e": -0.28, "largest_move_of_a_sheet_atom_A": 1.14, "sheet_bonds_opened": ["B–N from 1.46 to 2.42 Å"], "cell_moment_muB": {"r²SCAN+rVV10": 2.0, "HSE06+D3(BJ)": 2.0, "rev-vdW-DF2": 2.0, "RPBE+D3(0)": 2.0}, "gap_between_the_cells_levels_at_Γ_eV": {"r²SCAN+rVV10": 1.71, "HSE06+D3(BJ)": 2.47}}, "deepest_minimum": {"height_A": 1.62, "nearest_neighbours_A": {"N": [1.61], "B": [1.81]}, "moment_in_the_guest's_paw_sphere_muB": 0.81, "guest_bader_charge_e": -0.25, "largest_move_of_a_sheet_atom_A": 1.05, "sheet_bonds_opened": ["B–B from 1.69 to 2.47 Å", "N–N from 1.45 to 2.49 Å"], "sheet_bonds_made": ["B–N from 2.47 to 1.48 Å", "B–N from 2.65 to 1.45 Å"], "cell_moment_muB": {"r²SCAN+rVV10": 2.0, "HSE06+D3(BJ)": 2.0, "rev-vdW-DF2": 2.0, "RPBE+D3(0)": 2.0}, "gap_between_the_cells_levels_at_Γ_eV": {"r²SCAN+rVV10": 1.96, "HSE06+D3(BJ)": 2.81}}, "top_of_the_path": {"height_A": -1.19, "nearest_neighbours_A": {"N": [1.34], "B": [1.47]}, "moment_in_the_guest's_paw_sphere_muB": 0.71, "guest_bader_charge_e": -0.22, "largest_move_of_a_sheet_atom_A": 1.13, "sheet_bonds_opened": ["N–N from 1.45 to 2.25 Å", "B–N from 1.46 to 2.44 Å"], "cell_moment_muB": {"r²SCAN+rVV10": 2.0, "HSE06+D3(BJ)": 2.0, "rev-vdW-DF2": 2.0, "RPBE+D3(0)": 2.0}, "largest_opposed_moments_in_the_atoms'_spheres_muB": {"r²SCAN+rVV10": [0.78, -0.34], "HSE06+D3(BJ)": [0.79, -0.39], "rev-vdW-DF2": [0.68, -0.16], "RPBE+D3(0)": [0.68, -0.18]}, "gap_between_the_cells_levels_at_Γ_eV": {"r²SCAN+rVV10": 1.17, "HSE06+D3(BJ)": 1.8}, "energy_of_deforming_the_sheet_alone_eV": 6.38}, "lower_minimum_with_an_atom_of_the_sheet_out_of_its_place": {"under_the_deepest_that_counts_on_the_quicker_settings_eV": 0.42, "height_A": 0.46, "from_the_axis_A": 0.95, "nearest_neighbours_A": {"N": [1.35], "B": [1.55, 1.55]}, "sheet_bonds_opened": ["B–B from 1.69 to 2.85 Å", "N–N from 1.45 to 2.51 Å", "B–N from 1.49 to 2.53 Å"], "sheet_bonds_made": ["B–N from 2.47 to 1.44 Å"]}, "path": {"about": "From above to below, in r²SCAN+rVV10 on the quicker settings. Energies count from the landing from above, and the images' include the smearing's entropy. Images are only roughly relaxed, on springs, and can lie a few per cent over a saddle. Of two humps in a hop that mirror each other only one was climbed.", "steps": [{"minimum_eV": 0.0, "height_A": 0.05, "nearest_neighbours_A": {"N": [1.37], "B": [1.5, 1.53]}}, {"hop": "it gave no reliable top, but its images lie well under the highest hop's", "highest_image_eV": 0.37}, {"minimum_eV": -3.79, "height_A": -0.46, "nearest_neighbours_A": {"N": [1.35], "B": [1.55, 1.55]}}, {"hop": "climbed", "top_eV": 4.03, "images_height_A": [-0.46, -0.89, -1.13, -1.49, -1.46, -1.19, -1.22], "images_eV": [-3.79, -3.13, -1.53, -1.51, -0.54, 4.03, 2.69], "images_cell_moment_muB": [2.0, 2.0, 2.0, 0.0, 0.0, 2.0, 2.0]}, {"minimum_eV": 2.69, "height_A": -1.22, "nearest_neighbours_A": {"N": [1.36], "B": [1.48]}}], "crosses_this_far_from_the_axis_A": 0.7}, "structures": {"about": "Cartesian positions in Å, from r²SCAN+rVV10, of the guest and then of 24 of the sheet's atoms about its way.", "cell": [[14.99, 0.0, 0.0], [-7.495, 12.982, 0.0], [0.0, 0.0, 14.0]], "empty": ["B -0.38 -0.44 -0.42", "N 0.29 0.62 0.12", "B -1.72 2.44 0.19", "N -0.36 1.89 0.39", "B 1.82 -3.98 -0.36", "N 3.08 -4.69 -0.16", "B 0.43 -1.91 -0.62", "N 1.75 -2.51 -0.37", "B 1.76 0.65 0.35", "N 2.94 -0.26 0.14", "B 0.74 2.72 0.74", "N 1.97 1.98 0.81", "B 2.96 -1.72 -0.10", "N 4.25 -2.46 -0.06", "B 4.28 0.40 0.23", "B 3.22 2.63 0.69", "N -3.21 -2.63 -0.65", "B -3.01 0.27 -0.34", "N -1.82 -0.55 -0.61", "N -2.97 1.72 -0.07", "B -0.67 -4.13 -0.66", "N 0.61 -4.77 -0.47", "B -1.95 -1.98 -0.77", "N -0.71 -2.73 -0.89"], "landing_from_above": ["C 0.68 -0.25 -0.38", "B -1.23 0.16 -1.77", "N -0.30 0.60 -0.82", "B -1.81 2.49 -0.34", "N -0.46 1.91 -0.38", "B 1.88 -3.95 -0.14", "N 3.13 -4.69 -0.04", "B 0.59 -1.78 -0.41", "N 1.86 -2.50 -0.16", "B 1.96 0.42 0.01", "N 3.17 -0.35 0.19", "B 0.75 2.59 0.00", "N 1.97 1.86 0.11", "B 3.12 -1.79 0.06", "N 4.37 -2.52 0.16", "B 4.41 0.36 0.30", "B 3.20 2.55 0.29", "N -3.15 -2.58 -0.12", "B -3.22 0.26 -0.60", "N -2.27 -0.63 -1.26", "N -3.06 1.73 -0.46", "B -0.62 -3.97 -0.26", "N 0.64 -4.68 -0.19", "B -1.99 -1.92 -0.64", "N -0.66 -2.54 -0.55"], "landing_from_below": ["C 1.42 -2.09 -1.94", "B -0.60 -0.32 -1.14", "N 0.25 0.60 -0.52", "B -1.74 2.44 -0.07", "N -0.38 1.85 -0.05", "B 1.94 -4.04 -0.51", "N 3.14 -4.72 -0.09", "B 0.01 -1.76 -1.67", "N 2.14 -2.65 -0.93", "B 1.74 0.60 -0.20", "N 2.98 -0.31 -0.22", "B 0.73 2.65 0.34", "N 1.95 1.91 0.32", "B 3.15 -1.77 -0.33", "N 4.34 -2.50 0.07", "B 4.29 0.39 0.03", "B 3.20 2.58 0.40", "N -3.21 -2.59 -0.17", "B -3.12 0.30 -0.39", "N -2.01 -0.50 -0.83", "N -3.03 1.75 -0.22", "B -0.67 -4.04 -0.58", "N 0.64 -4.71 -0.51", "B -2.08 -1.94 -0.69", "N -0.89 -2.70 -1.05"], "deepest_minimum": ["C -0.95 1.99 1.80", "B -0.62 0.32 0.09", "N 0.63 -0.37 0.00", "B -1.91 2.54 0.36", "N -0.59 1.78 0.24", "B 1.87 -3.97 -0.05", "N 3.12 -4.69 -0.03", "B 0.63 -1.81 -0.04", "N 1.88 -2.53 -0.05", "B 1.88 0.36 -0.01", "N 3.12 -0.36 -0.04", "B 0.66 2.54 0.09", "N 1.88 1.80 0.01", "B 3.12 -1.80 -0.05", "N 4.37 -2.52 -0.05", "B 4.37 0.36 -0.05", "B 3.13 2.53 -0.03", "N -3.12 -2.53 -0.05", "B -3.13 0.36 0.07", "N -1.88 -0.37 0.04", "N -3.14 1.80 0.15", "B -0.63 -3.97 -0.06", "N 0.62 -4.69 -0.05", "B -1.88 -1.81 -0.02", "N -0.63 -2.53 -0.05"], "top_of_the_path": ["C 1.45 -2.02 -1.88", "B -0.65 -0.23 -1.05", "N 0.53 0.05 -0.53", "B -1.82 2.50 0.07", "N -0.56 1.88 0.20", "B 1.95 -4.02 -0.49", "N 3.14 -4.69 -0.05", "B 0.02 -1.76 -1.66", "N 2.18 -2.63 -0.93", "B 1.88 0.46 -0.25", "N 3.11 -0.35 -0.22", "B 0.66 2.56 0.21", "N 1.92 1.85 0.10", "B 3.23 -1.79 -0.33", "N 4.39 -2.51 0.10", "B 4.37 0.38 0.03", "B 3.16 2.56 0.19", "N -3.20 -2.56 -0.10", "B -3.14 0.35 -0.27", "N -2.02 -0.45 -0.72", "N -3.09 1.79 -0.10", "B -0.67 -4.00 -0.55", "N 0.64 -4.67 -0.49", "B -2.07 -1.90 -0.60", "N -0.87 -2.64 -0.98"]}, "run_times": ["r²SCAN+rVV10 relaxations of the perfect sheet's unit in VASP, at eight lattice constants (2 atoms): 412 s on 8 vCPUs (AMD EPYC).", "r²SCAN+rVV10 relaxation in VASP, with any trials of other spin states, 10 runs (72 to 73 atoms): 257 to 21,997 s each on 16 vCPUs (AMD EPYC, Intel Xeon).", "a search for resting places and paths, by the learned potential PET-MAD-S 1.6 (73 atoms): 318 s on 8 vCPUs (AMD EPYC).", "r²SCAN+rVV10 relaxation of one image across its path, in VASP, 11 runs (73 atoms): 2,289 to 7,930 s each on 16 vCPUs (AMD EPYC).", "r²SCAN+rVV10 search for a saddle in VASP, which didn't settle (73 atoms): 13,881 s on 16 vCPUs (AMD EPYC).", "r²SCAN+rVV10 search for a saddle in VASP, with the guest's vibrations and any trials of other spin states there (73 atoms): 9,972 s on 16 vCPUs (Intel Xeon).", "single points in VASP, with any trials of other spin states, by r²SCAN+rVV10, rev-vdW-DF2, RPBE+D3(0), 5 runs (72 to 73 atoms): 386 to 3,138 s each on 16 vCPUs (AMD EPYC, Intel Xeon).", "single points in VASP, with any trials of other spin states, by r²SCAN+rVV10, HSE06+D3(BJ), 5 runs (72 to 73 atoms): 375 to 2,114 s each on 32 vCPUs (AMD EPYC, Intel Xeon).", "single points in VASP, with any trials of other spin states, by r²SCAN+rVV10 (72 atoms): 1,619 s on 16 vCPUs (Intel Xeon).", "the guest's vibrations by finite differences, in r²SCAN+rVV10, in VASP (73 atoms): 1,225 s on 16 vCPUs (AMD EPYC).", "single points in VASP, with any trials of other spin states, by r²SCAN+rVV10, rev-vdW-DF2, RPBE+D3(0) (1 atoms): 445 s on 8 vCPUs (AMD EPYC).", "single points in VASP, with any trials of other spin states, by r²SCAN+rVV10, HSE06+D3(BJ) (1 atoms): 322 s on 8 vCPUs (AMD EPYC).", "single points in VASP, with any trials of other spin states, by r²SCAN+rVV10 (1 atoms): 150 s on 8 vCPUs (AMD EPYC)."]}